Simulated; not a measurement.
{"guest": "H", "face": "MnP-type RhSi(011)", "about": "H on the face and between the atoms under it. That bears on whether it gathers at the face of a growing film of RhSi, or is buried in it. The face was cut from the crystal with a = 5.57, b = 3.11, c = 6.39 Å, with Si outermost.", "coverage": "1 H atom in the cell, or 1.3 on each nm²", "method": "Plane-wave PAW DFT in VASP 6.6.1, with its usual datasets at 450 eV. rev-vdW-DF2 made the structures, from the proposals of the learned potential PET-MAD. RPBE, BEEF-vdW and r²SCAN+rVV10 are single points on those, with all lengths scaled to each one's own lattice. The face is an ideal one, in a small cell with no other defect, and energies are electronic unless they say otherwise. The slab is Rh32Si32, 9.8 Å thick with its lowest 20 atoms held, in a cell of 0.79 nm² by 23.6 Å. Its k-mesh is 3×3 for structures and 4×4 shifted for energies, which are extrapolated from a Gaussian smearing of 0.2 eV, and have a dipole correction. The slab's runs have no spin, and each state was tested for a magnet from one start in rev-vdW-DF2. Against rev-vdW-DF2's, lengths are +0.8% in RPBE, +0.5% in BEEF-vdW, -0.5% in r²SCAN+rVV10. A depth is measured from the surface that a ball of radius 4 Å traces as it rolls over the film's nuclei. An atom is on the face where that is negative, shallow down to 2.15 Å, and deep from there to 4.3 Å.", "search": "PET-MAD relaxed 224 starts of the atom, on the face and under it, and found 29 minima that leave the other atoms on their sites. DFT relaxed the lowest few of each zone, and also started in up to three shallow holes where PET-MAD has no minimum. A zone's state is the lowest that ended there. Any structure in which whole planes of the film had slid was set aside, even if lower, since these values are for the unfaulted film. PET-MAD then tried 96 bands between near minima, and 48 pushes of the atom. A top is the highest saddle that DFT converged on the lowest route that was found between two states, and was followed down on both sides. A route may begin at any site on the face whose depth is less than −0.8 Å, since moves along the face are taken to be easier. A lower state or route may exist, and a hop this near the face needn't have the bulk's barrier.", "known_errors": ["Our check against measurements, mostly quoted ones, had only lone atoms in pure metals, with no halogen and only two on a lattice site. It added the interstitials' zero-point energies. For the deepest H's energy against the enthalpy of solution in the bulk, in 14 cases (H), rev-vdW-DF2 was off by a mean 0.11 eV (24% of their mean size), and by 21% in the changes between them, which met our mark. The first figure is 42% in RPBE, 52% in BEEF-vdW and 23% in r²SCAN+rVV10. For the face's state against the deepest, beside the enthalpy of segregation, in 15 cases (C, S, Si and H), rev-vdW-DF2 was off by a mean 0.29 eV (23% of their mean size), and by 56% in the changes between them, which missed our mark. The first figure is 25% in RPBE, 25% in BEEF-vdW and 30% in r²SCAN+rVV10. Those on a lattice site were off by 0.70 eV (50%) and 0.75 eV (79%), against measurements that we had marked beforehand as weak.", "For the barriers against measured ones, most of which are of diffusion in the bulk and were set beside the inner hop's, in 15 cases (C, H, N and O), rev-vdW-DF2 was off by a mean 0.24 eV (18% of their mean size), and by 34% in the changes between them, which missed our mark. The first figure is 17% in RPBE, 19% in BEEF-vdW and 19% in r²SCAN+rVV10.", "In random samples, the differences between a case's states and tops moved by a mean 0.01 eV (1% of their mean size) and at most 0.10 eV, in 174 cases, with two more k-points each way in rev-vdW-DF2. Lone atoms' formation energies then moved by a mean 0.01 eV (1% of their mean size) and at most 0.14 eV, in 171 cases. The Bader charges' grid wasn't tested.", "Our DFT code, a second code with its own datasets, differed on the energies between states and tops by a mean 0.02 eV (1% of their mean size) and at most 0.14 eV, in 122 cases, and in r²SCAN+rVV10 by a mean 0.02 eV (1% of their mean size) and at most 0.15 eV, in 122 cases. It didn't repeat the formation energies.", "On lattice sites, a larger slab moved those differences in rev-vdW-DF2 by a mean 0.11 eV (13% of their mean size) and at most 0.53 eV, in 18 cases, and the formation energies by a mean 0.09 eV (5% of their mean size) and at most 0.59 eV, in 20 cases.", "Between the atoms, a larger slab moved those differences in rev-vdW-DF2 by a mean 0.08 eV (4% of their mean size) and at most 0.37 eV, in 9 cases, and the formation energies by a mean 0.05 eV (4% of their mean size) and at most 0.20 eV, in 9 cases.", "With three times the starts, on the same potential, 1 of 119 states and 1 of 15 tops were new or over 0.05 eV lower."], "states": {"on the face": {"formation_energy_eV": {"from": "½ H2, in the gas", "rev-vdW-DF2": -0.28, "RPBE": -0.11, "BEEF-vdW": -0.05, "r²SCAN+rVV10": -0.33, "range": "0.28 eV, 145% of their mean size", "signs": "agree"}, "in_rev-vdW-DF2": {"depth_Å": -1.35, "height_over_the_clean_face's_outermost_atoms_Å": 0.53, "nearest_neighbours_Å": {"Rh": [1.74, 1.83]}, "bader_charge_e": -0.12, "largest_move_of_a_film_atom_Å": 0.12, "strain_energy_of_the_film_without_its_guests_on_the_structures_mesh_eV": 0.12, "wavenumbers_cm-1": "466 875 1318", "it_and_its_neighbours_Å": "H 0.00 0.00 0.53; Rh 0.93 0.84 -0.68; Rh -1.18 -1.00 -0.45"}}, "shallow": {"formation_energy_eV": {"from": "½ H2, in the gas", "rev-vdW-DF2": 0.56, "RPBE": 0.69, "BEEF-vdW": 0.79, "r²SCAN+rVV10": 0.56, "range": "0.23 eV, 35% of their mean size", "signs": "agree"}, "energy_over_that_on_the_face_eV": {"rev-vdW-DF2": 0.85, "RPBE": 0.8, "BEEF-vdW": 0.84, "r²SCAN+rVV10": 0.89, "range": "0.09 eV, 11% of their mean size", "signs": "agree"}, "in_rev-vdW-DF2": {"depth_Å": 1.56, "height_over_the_clean_face's_outermost_atoms_Å": -2.45, "nearest_neighbours_Å": {"Rh": [1.81, 1.83, 1.84], "Si": [2.24]}, "bader_charge_e": -0.07, "largest_move_of_a_film_atom_Å": 0.11, "strain_energy_of_the_film_without_its_guests_on_the_structures_mesh_eV": 0.12, "wavenumbers_cm-1": "746 831 900", "it_and_its_neighbours_Å": "H 0.00 0.00 -2.45; Rh 0.39 0.38 -0.72; Rh 1.52 -0.59 -3.29; Rh -0.84 1.28 -3.48; Si -0.78 -1.05 -4.27"}}, "deep": {"formation_energy_eV": {"from": "½ H2, in the gas", "rev-vdW-DF2": 0.63, "RPBE": 0.75, "BEEF-vdW": 0.85, "r²SCAN+rVV10": 0.63, "range": "0.22 eV, 31% of their mean size", "signs": "agree"}, "energy_over_that_on_the_face_eV": {"rev-vdW-DF2": 0.91, "RPBE": 0.86, "BEEF-vdW": 0.9, "r²SCAN+rVV10": 0.96, "range": "0.10 eV, 11% of their mean size", "signs": "agree"}, "in_rev-vdW-DF2": {"depth_Å": 3.49, "height_over_the_clean_face's_outermost_atoms_Å": -4.28, "nearest_neighbours_Å": {"Rh": [1.81, 1.83, 1.84], "Si": [2.24]}, "bader_charge_e": -0.09, "largest_move_of_a_film_atom_Å": 0.14, "strain_energy_of_the_film_without_its_guests_on_the_structures_mesh_eV": 0.14, "wavenumbers_cm-1": "751 877 940", "it_and_its_neighbours_Å": "H 0.00 0.00 -4.28; Rh -0.94 1.33 -3.49; Rh 1.44 -0.51 -3.28; Rh 0.35 0.34 -6.06; Si -1.96 -0.14 -5.36"}}}, "barriers": {"rates": "By transition-state theory for one atom, at kT/h over the highest in free energy of the top and the two states, with no tunnelling or count of equivalent paths. Only that atom vibrates, harmonically and as in rev-vdW-DF2, with modes under 50 cm⁻¹ raised to that. At a top it has the two modes across its own motion.", "°C": [200, 300, 400], "from the face to the shallow state": {"route": "PET-MAD's route has 2 saddles, of which DFT tried the highest 2. DFT tried the tops of 3 routes.", "inward": {"barrier_eV": {"rev-vdW-DF2": 1.11, "RPBE": 1.05, "BEEF-vdW": 1.07, "r²SCAN+rVV10": 1.18, "range": "0.13 eV, 12% of their mean size"}, "rev-vdW-DF2_zero_point_change_to_the_top_eV": -0.02, "rev-vdW-DF2_prefactor_at_300_°C_per_s": "9.3e+12", "log10_rate_constant_per_s": {"rev-vdW-DF2": [1.3, 3.4, 4.9], "RPBE": [2.0, 3.9, 5.3], "BEEF-vdW": [1.8, 3.8, 5.2], "r²SCAN+rVV10": [0.6, 2.8, 4.3], "range": [1.4, 1.1, 1.0]}}, "outward": {"barrier_eV": {"rev-vdW-DF2": 0.26, "RPBE": 0.25, "BEEF-vdW": 0.23, "r²SCAN+rVV10": 0.29, "range": "0.06 eV, 23% of their mean size"}, "rev-vdW-DF2_zero_point_change_to_the_top_eV": -0.01, "rev-vdW-DF2_prefactor_at_300_°C_per_s": "1.0e+13", "log10_rate_constant_per_s": {"rev-vdW-DF2": [10.3, 10.8, 11.2], "RPBE": [10.4, 10.9, 11.3], "BEEF-vdW": [10.7, 11.1, 11.4], "r²SCAN+rVV10": [10.0, 10.6, 11.0], "range": [0.7, 0.5, 0.4]}}, "top_in_rev-vdW-DF2": {"depth_Å": 0.95, "height_over_the_clean_face's_outermost_atoms_Å": -1.88, "nearest_neighbours_Å": {"Rh": [1.63], "Si": [1.87]}, "bader_charge_e": -0.13, "largest_move_of_a_film_atom_Å": 0.19, "strain_energy_of_the_film_without_its_guests_on_the_structures_mesh_eV": 0.15, "wavenumbers_cm-1": "591 1683", "it_and_its_neighbours_Å": "H 0.00 0.00 -1.88; Rh 0.73 0.85 -0.69; Si 0.90 -1.55 -1.35"}, "minima_on_its_two_sides_in_rev-vdW-DF2": {"outer": {"is": "shallow", "depth_Å": 0.58, "eV_against_the_top_on_the_structures_mesh": -0.15}, "inner": {"is": "shallow", "depth_Å": 1.56, "eV_against_the_top_on_the_structures_mesh": -0.27}}}, "from the shallow state to the deep state": {"route": "PET-MAD had only a detour, so DFT searched from the straight line between the two states.", "inward": {"barrier_eV": {"rev-vdW-DF2": 0.48, "RPBE": 0.44, "BEEF-vdW": 0.44, "r²SCAN+rVV10": 0.47, "range": "0.04 eV, 9% of their mean size"}, "rev-vdW-DF2_zero_point_change_to_the_top_eV": 0.03, "rev-vdW-DF2_prefactor_at_300_°C_per_s": "8.6e+12", "log10_rate_constant_per_s": {"rev-vdW-DF2": [7.5, 8.5, 9.2], "RPBE": [7.9, 8.8, 9.4], "BEEF-vdW": [7.9, 8.8, 9.4], "r²SCAN+rVV10": [7.6, 8.6, 9.3], "range": [0.4, 0.3, 0.2]}}, "outward": {"barrier_eV": {"rev-vdW-DF2": 0.41, "RPBE": 0.38, "BEEF-vdW": 0.38, "r²SCAN+rVV10": 0.39, "range": "0.03 eV, 8% of their mean size"}, "rev-vdW-DF2_zero_point_change_to_the_top_eV": 0.02, "rev-vdW-DF2_prefactor_at_300_°C_per_s": "8.9e+12", "log10_rate_constant_per_s": {"rev-vdW-DF2": [8.3, 9.1, 9.7], "RPBE": [8.6, 9.4, 9.9], "BEEF-vdW": [8.6, 9.4, 9.9], "r²SCAN+rVV10": [8.5, 9.3, 9.8], "range": [0.3, 0.3, 0.2]}}, "top_in_rev-vdW-DF2": {"depth_Å": 2.44, "height_over_the_clean_face's_outermost_atoms_Å": -3.18, "nearest_neighbours_Å": {"Rh": [1.67, 1.68], "Si": [1.73]}, "bader_charge_e": -0.3, "largest_move_of_a_film_atom_Å": 0.25, "strain_energy_of_the_film_without_its_guests_on_the_structures_mesh_eV": 0.34, "wavenumbers_cm-1": "1044 1902", "it_and_its_neighbours_Å": "H 0.00 0.00 -3.18; Rh 1.52 -0.67 -3.27; Rh -1.02 1.28 -3.55; Si -0.92 -1.23 -2.39"}, "minima_on_its_two_sides_in_rev-vdW-DF2": {"outer": {"is": "shallow", "depth_Å": 1.56, "eV_against_the_top_on_the_structures_mesh": -0.48}, "inner": {"is": "deep", "depth_Å": 3.48, "eV_against_the_top_on_the_structures_mesh": -0.41}}}}, "run_times": ["rev-vdW-DF2 single points on a crystal at several volumes in VASP (8 atoms): 872 s on 16 vCPUs (AMD EPYC).", "RPBE single points on a crystal at several volumes in VASP (8 atoms): 295 s on 16 vCPUs (AMD EPYC).", "BEEF-vdW single points on a crystal at several volumes in VASP (8 atoms): 846 s on 16 vCPUs (AMD EPYC).", "r²SCAN+rVV10 single points on a crystal at several volumes in VASP (8 atoms): 819 s on 16 vCPUs (AMD EPYC).", "a search with the learned potential PET-MAD, 5 runs (64 to 65 atoms): 17 to 2,895 s each on 16 vCPUs (AMD EPYC, Intel Xeon).", "rev-vdW-DF2 relaxation of a slab in VASP, with the learned potential PET-MAD choosing the steps, 15 runs (64 to 65 atoms): 866 to 2,744 s each on 16 vCPUs (AMD EPYC, Intel Xeon).", "rev-vdW-DF2 single point on a slab in VASP, with Bader's charges by critic2, 7 runs (64 to 65 atoms): 574 to 827 s each on 16 vCPUs (AMD EPYC, Intel Xeon).", "RPBE, BEEF-vdW and r²SCAN+rVV10 single points on a slab in VASP, 6 runs (64 to 65 atoms): 2,163 to 4,212 s each on 16 vCPUs (AMD EPYC).", "rev-vdW-DF2 test for spin in VASP (64 atoms): 1,634 s on 16 vCPUs (AMD EPYC).", "rev-vdW-DF2 test for spin, force constants of a guest, and single point without it in VASP, 5 runs (65 atoms): 2,179 to 9,910 s each on 16 vCPUs (AMD EPYC, Intel Xeon).", "rev-vdW-DF2 search for a saddle in VASP, with the learned potential PET-MAD choosing the steps, 14 runs (65 atoms): 1,065 to 2,361 s each on 16 vCPUs (AMD EPYC, Intel Xeon).", "rev-vdW-DF2 relaxations from a saddle's two sides in VASP, with the learned potential PET-MAD choosing the steps, 2 runs (65 atoms): 1,902 to 2,405 s each on 16 vCPUs (AMD EPYC).", "rev-vdW-DF2 band between two minima in VASP, with the learned potential PET-MAD choosing the steps, 2 runs (65 atoms): 1,667 to 6,472 s each on 32 vCPUs (AMD EPYC).", "rev-vdW-DF2 relaxation of a molecule, and its single points in four functionals, in VASP (2 atoms): 132 s on 16 vCPUs (AMD EPYC)."]}